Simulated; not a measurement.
{"formula": "Li2GeWO6", "space_group": "R3", "property": "band gap", "method": {"name": "HSE06, without phonons or spin–orbit coupling, but for the values that name the coupling", "program": "dft"}, "notes": ["HSE06's band edges were sought on its k-mesh, at points where the ground state's bands lie at or near their edges, and where its own levels pointed to a narrower gap. So a place that symmetry doesn't fix is usually taken from those bands, and is only rough.", "The change that spin–orbit coupling makes to the gap is from HSE06 made self-consistent with it.", "Coordinates of k are in the reciprocal axes of the conventional cell."], "structure": {"cell": {"a": 5.018, "c": 14.107}, "sites": [["Li", "3a", 0, 0, 0], ["Li", "3a", 0, 0, 0.2817], ["Ge", "3a", 0, 0, 0.4975], ["W", "3a", 0, 0, 0.7958], ["O", "9b", 0.0171, 0.6381, 0.0713], ["O", "9b", 0.0495, 0.3461, 0.5557]], "relaxed_in": "r²SCAN", "starting_structure": "a calculated one from the Open Quantum Materials Database"}, "values": {"band_gap_eV": 4.33, "gap_type": "indirect, but nearly direct", "valence_top_at": "near k = (0, 0, 0.86)", "conduction_bottom_at": "zone-boundary point k = (0, 0, 1.5)", "least_direct_gap_eV": 4.36, "least_direct_gap_at": "near k = (0, 0, 1.14)", "band_gap_with_spin_orbit_eV": 4.27, "least_direct_gap_with_spin_orbit_eV": 4.29}, "ground_state": {"method": "r²SCAN", "program": "dft", "energy_above_hull_meV_per_atom": 75, "band_gap_eV": 3.29, "band_gap_with_spin_orbit_eV": 3.23, "magnetic_order": "none"}, "notes_on_the_results": {"notes": ["At their nearest, the two edges' k-points lie 0.29 Å⁻¹ apart."], "on_the_method": {"known_error": "In our tests on 35 oxides of early transition metals to which it gave over 4 eV, HSE06's gap was always wider than the measured one, mostly an edge of absorption, by 1.0 eV on average."}}, "run_times": {"this_property": ["HSE06 single point with band energies, 2 runs (10 atoms, bands at 2 k-points): 16 s (50 k-points) and 24 s (4×4×4 k-mesh) on 16 vCPUs (Intel Xeon).", "HSE06+SOC single point with band energies (10 atoms, 50 k-points, bands at 2 k-points): 2.0 min on 16 vCPUs (Intel Xeon).", "Together these used 43 vCPU-minutes."]}}